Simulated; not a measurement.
{"formula": "Li4PbPdO6", "space_group": "C2", "property": "effective masses", "method": {"name": "r²SCAN without spin–orbit coupling or phonons, as the bare bands' conductivity masses, averaged over each edge's carriers at 300 K", "program": "The DFT code and BoltzTraP2 26.3.1", "known_error": "We have no test on the edges of a gap that may lie between d levels, whose masses depend strongly on the functional."}, "notes": ["A carrier's mass is the harmonic mean over directions.", "The distance to the next band is the least at one k-point, among the states within 0.1 eV of the edge.", "Coordinates of k are in the reciprocal axes of the conventional cell.", "The remaining notes are on the crystal's structure and ground state.", "In our tests on compounds of Rh, Ir, Pd, Pt or Au with oxygen or a halogen, the gap in r²SCAN was typically 30 to 50% narrower than HSE06's, which may itself be too wide."], "structure": {"cell": {"a": 5.284, "b": 9.326, "c": 5.15, "beta": 108.33}, "sites": [["Li", "2a", 0, 0, 0], ["Li", "2a", 0, 0.2895, 0], ["Li", "2a", 0, 0.6174, 0], ["Li", "2b", 0, 0.4701, 0.5], ["Pb", "2b", 0, 0.805, 0.5], ["Pd", "2b", 0, 0.1357, 0.5], ["O", "4c", 0.227, 0.2878, 0.7376], ["O", "4c", 0.2384, 0.1373, 0.2637], ["O", "4c", 0.2274, 0.9818, 0.7403]], "relaxed_in": "r²SCAN", "starting_structure": "a calculated one from the Open Quantum Materials Database"}, "values": {"electron_mass_mₑ": 1.7, "electron_masses_by_direction_mₑ": {"at 7° from [101]": 0.83, "along b": 2.1, "at 5° from [10−1]": 8.6}, "electron_density_of_states_mass_mₑ": 2.6, "effective_density_of_conduction_states_at_300_K_per_cm3": 1.1e+20, "conduction_bottom_at": "zone-boundary point k = (0, 1, 0.5)", "distance_to_the_next_conduction_band_eV": 0.31, "hole_mass_mₑ": 2.8, "hole_masses_by_direction_mₑ": {"at 15° from the normal to the bc plane": 1.6, "at 15° from c": 2.8, "along b": 16}, "hole_density_of_states_mass_mₑ": 6.9, "effective_density_of_valence_states_at_300_K_per_cm3": 4.5e+20, "valence_top_at": "zone-boundary point k = (0.5, 0.5, −0.5)", "distance_to_the_next_valence_band_eV": 0.13}, "ground_state": {"method": "r²SCAN", "program": "dft", "energy_above_hull_meV_per_atom": 0, "magnetic_order": "none"}, "run_times": {"this_property": ["r²SCAN single point with band energies, 5 runs (12 atoms, 80 k-points): from 10 s (bands at 320 k-points) to 17 s (bands at 158 k-points) on 16 vCPUs, summing to 73 s.", "r²SCAN single point with band energies (12 atoms, 80 k-points, bands at 1 k-point): 9 s on 4 vCPUs (Intel Xeon).", "BoltzTraP2, band interpolation and Boltzmann transport (12 atoms, 5 bands, 574 irreducible k-points): 14 s on 4 vCPUs (AMD EPYC).", "Together these used 21 vCPU-minutes."]}}